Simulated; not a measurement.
{"formula": "TlCdBr2F", "space_group": "P2_1/m", "property": "relaxed structure and formation energy", "method": {"name": "r²SCAN+rVV10", "program": "our DFT code", "known_error": "On layered crystals in our tests, it missed measured formation enthalpies by 0.08 eV per atom and volumes by 1.9% on average. Its competing phases and elements may have used any of our builds. Put on one zero, their energies agreed within 0.13 meV per atom in nine of ten, but about one magnetic run in fifty ended in another state."}, "notes": ["The values with spin–orbit coupling rest on a further run, with no atom moved. All the others leave it out. In our tests on six compounds, our DFT code and VASP differed by 0.01 eV per atom on average in the coupling's effect on the formation energy.", "The hull is built from a list of measured and predicted phases of these elements, in the same method. Most of those were relaxed by a learned potential and then loosely by DFT, which in a few left the potential's cell as it was.", "Without spin–orbit coupling, which lowers free atoms of Tl, Pb, Bi and Po, the cohesive energy is too high.", "A label such as Br1 counts that element's sites, in the structure's order.", "The formation energy is relative to hcp Tl, hcp Cd, solid Br₂ and F₂ molecules.", "Our list of phases has no other structure of this formula, so none was compared.", "Without spin–orbit coupling, the gap in r²SCAN+rVV10 of a halide of Tl or Pb is typically about 10% too narrow.", "With spin–orbit coupling a gap in r²SCAN+rVV10 is usually too narrow, so it needn't be nearer the real one than the gap without."], "values": {"formation_energy_eV_per_atom": -1.417, "energy_above_hull_meV_per_atom": 50, "cohesive_energy_eV_per_atom": 2.92, "band_gap_eV": 3.65, "gap_is_direct": false, "least_direct_gap_eV": 3.69, "density_g_per_cm3": 6.15, "volume_Å3_per_atom": 26.77, "magnetic_order": "none", "formation_energy_with_spin_orbit_eV_per_atom": -1.377, "band_gap_with_spin_orbit_eV": 3.53, "least_direct_gap_with_spin_orbit_eV": 3.58, "dimensions_of_bonding": 2, "is_polar": false, "nearest_neighbours_Å": {"Cd–F": 2.2, "Tl–F": 2.59, "Cd–Br": 2.72}, "neighbours": {"Tl": "3 F (2 at 2.59 and 1 at 2.67 Å) and 2 Br at 3.46 Å [2 more Br at 3.62 to 3.67 Å]", "Cd": "1 F at 2.20 Å and 5 Br (2 at 2.72, 2 at 2.82 and 1 at 2.85 Å) [CdFBr₅ octahedron, angles 86 to 96°]", "Br1": "3 Cd (2 at 2.82 and 1 at 2.85 Å)", "Br2": "2 Cd at 2.72 Å (96° apart) and 2 Tl at 3.46 Å", "F": "1 Cd at 2.20 Å and 3 Tl (2 at 2.59 and 1 at 2.67 Å)"}, "shortest_distances_of_other_pairs_Å": {"Tl–Cd": 3.87, "Cd–Cd": 3.97}, "lowest_mixture_of_other_formulas": [{"formula": "Tl4CdBr6", "space_group": "P4/mnc", "share_of_atoms": 0.367, "formation_energy_eV_per_atom": -0.993, "structure_is_by_analogy": true}, {"formula": "TlCdBr3", "space_group": "Pnma", "share_of_atoms": 0.333, "formation_energy_eV_per_atom": -1.033, "structure_is_from": "the Materials Project"}, {"formula": "CdF2", "space_group": "Fm-3m", "share_of_atoms": 0.3, "formation_energy_eV_per_atom": -2.529, "structure_is_from": "the Materials Project"}], "energy_above_that_mixture_meV_per_atom": 50}, "structure": {"cell": {"a": 7.942, "b": 4.042, "c": 9.785, "beta": 121.53}, "sites": [["Tl", "2e", 0.2697, 0.25, 0.1497], ["Cd", "2e", 0.0429, 0.25, 0.6903], ["Br", "2e", 0.2231, 0.25, 0.5034], ["Br", "2e", 0.712, 0.25, 0.1298], ["F", "2e", 0.9395, 0.25, 0.8597]], "relaxed_in": "r²SCAN+rVV10", "before_relaxation": {"source": "a calculated one from the Alexandria database", "space_group": "P2_1/m", "cell": {"a": 8.305, "b": 4.097, "c": 10.057, "beta": 113.42}, "sites": [["Tl", "2e", 0.2355, 0.25, 0.1159], ["Cd", "2e", 0.0673, 0.25, 0.691], ["Br", "2e", 0.1797, 0.25, 0.4599], ["Br", "2e", 0.7063, 0.25, 0.1591], ["F", "2e", 0.9567, 0.25, 0.8643]]}}, "notes_on_the_results": {"notes": ["DFT reaches this structure both by itself and after a learned potential has taken the relaxation's first steps. No distortion of lower symmetry was looked for, except any that an order of spins or orbitals brings, so the crystal may be unstable against one.", "Through its 2 Br and 3 F, Tl shares a face with 1 Cd, edges with 4 Tl, and corners with 4 Cd. Through its 5 Br and 1 F, Cd shares a face with 1 Tl, edges with 4 Cd, and corners with 4 Tl.", "The strongest bonds, judged by their lengths, form layers, and the shortest contact between those is Br–Br at 3.60 Å.", "No moments survive from a start with parallel spins.", "The band gap is indirect, from the zone-boundary point k = (0, 0, 0.5) to a point near k = (0.42, 0, −0.53). The least direct gap lies at a point near k = (0.35, 0, −0.53). Here k is in the reciprocal axes of the conventional cell."]}, "run_times": {"relaxation_and_ground_state": ["The learned potential PET-MAD, first guess at the structure, which DFT may not use (10 atoms): 11 s on 4 vCPUs (AMD EPYC).", "Our DFT code, r²SCAN+rVV10 single point, 3 runs (10 atoms): from 11 s (36 k-points, spin-polarised) to 15 s (30 k-points) on 4 vCPUs, summing to 37 s.", "Our DFT code, r²SCAN+rVV10 relaxation, 3 runs (10 atoms): from 5 s (36 k-points, 2 steps) to 9 s (144 k-points, 2 steps) on 16 vCPUs (AMD EPYC), summing to 22 s.", "Our DFT code, r²SCAN+rVV10 relaxation, 2 runs (10 atoms): 14 s (30 k-points, 4 steps) and 16 s (24 k-points, 7 steps) on 4 vCPUs.", "Our DFT code, r²SCAN+rVV10 single point with band energies, 2 runs (10 atoms, 36 k-points): 6 s (bands at 47 k-points) and 10 s (bands at 85 k-points) on 16 vCPUs (AMD EPYC).", "Our DFT code, r²SCAN+rVV10 single point with band energies (10 atoms, 36 k-points, bands at 40 k-points): 12 s on 4 vCPUs (AMD EPYC).", "Our DFT code, r²SCAN+rVV10+SOC single point with band energies, 2 runs (10 atoms, 30 k-points): 10 s (bands at 15 k-points) and 11 s (with a search for the band edges over many further k-points) on 16 vCPUs (AMD EPYC).", "Together these used 22 vCPU-minutes."]}}